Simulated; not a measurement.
{"formula": "Cs2LaMg3F12", "space_group": "R-3m", "property": "magnetic ground state among collinear orders", "method": {"name": "r²SCAN", "program": "dft", "known_error": "On oxides and halides that come out as metals without a U in our tests, it told rightly whether a magnet has a net moment or is an antiferromagnet in 25 of 44, and gave moments to 32 of 38 that have no magnetic order. Its competing phases and elements may have used any of our builds. Put on one zero, their energies agreed within 0.13 meV per atom in nine of ten, but about one magnetic run in fifty ended in another state."}, "notes": ["The moments are spins alone, and a site's is that within a sphere whose radius is about 0.4 of its atom's shortest bond.", "A label such as F1 counts that element's sites, in the structure's order.", "r²SCAN can give a metal moments that are too large, or that the real one lacks, and can choose the wrong order."], "caution": "Some of these results are doubtful; see the notes after them.", "values": {"magnetic_order": "ferromagnetic", "kind_of_order_is_decided_in_this_method": false, "net_moment_μB_per_formula_unit": 1.0, "magnetisation_T": 0.04, "site_moments_μB": {"F1": 0.08, "F2": 0.09}, "spin_polarisation_at_fermi_level_percent": -100, "whole_band_gap_of_the_insulating_spin_eV": 7.13, "list_of_orders": [{"order": "parallel spins", "energy_meV_per_magnetic_atom": 0}, {"order": "no moments", "energy_meV_per_magnetic_atom": 5.1}]}, "structure": {"cell": {"a": 7.546, "c": 17.526}, "sites": [["Cs", "6c", 0, 0, 0.3933], ["La", "3a", 0, 0, 0], ["Mg", "9d", 0.5, 0, 0.5], ["F", "18h", 0.1228, 0.8772, 0.1548], ["F", "18h", 0.1677, 0.8323, 0.9464]], "relaxed_in": "r²SCAN", "starting_structure": "a calculated one from the Alexandria database"}, "ground_state": {"method": "r²SCAN", "program": "dft", "energy_above_hull_meV_per_atom": 62}, "notes_on_the_results": {"notes": ["By their coarse meshes of k-points, the list's energies can be several meV off.", "The polarisation is averaged over about 0.1 eV, and is negative since it favours the minority spin.", "The magnetic order is undecided, since a rougher run with opposed spins, which are slight within the atomic spheres, ended near or below parallel spins and wasn't followed up. The values are for the lowest of the other states.", "No state is clearly lower than this one, of those found from eight collinear starts. The list's distances and energies, per F, are from rougher runs with fewer k-points, on the structure relaxed from parallel spins. With the full k-points, and relaxed only where that promised a gain, the best other state lies 5.1 meV per F higher. One rougher run, whose opposed spins are slight within the atomic spheres, ended 2.8 meV per F above parallel spins, and isn't counted among the other states. So parallel spins may lead by less or not at all.", "The ground state's Fermi level lies about 0.1 eV below a gap of about 6.8 eV, with 1 hole between them for every 18 atoms. It is a half-metal, with its gap in the majority spin. The crystal's carriers and moments are those of holes in its anions' p bands. A functional without exact exchange spreads such holes too far, and so can a hybrid on the same symmetric structure. A real crystal would probably trap them, on single anions or in bonds between two, and not be a magnetic metal."]}}